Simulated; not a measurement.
{"formula": "LuNiGe", "space_group": "Pnma", "property": "orbital make-up of the electronic states", "method": {"name": "r²SCAN, with Löwdin's projections of the states", "program": "our DFT code", "known_error": "In our tests on 61 crystals, our DFT code and VASP agreed within 0.05 eV on a centre and 1 point on a share nine times in ten, but another choice of orbitals often changes a share by 10 to 60% of itself, and typically moves a centre by 0.1 eV, or by 0.3 for an early metal's d and 0.7 for a metal's p."}, "notes": ["Our DFT code projects the states on free atoms' orbitals, made orthogonal by Löwdin's method, and our own script averages over energy, so counts and shares are approximate.", "A shell's centre is the mean energy of the middle 80% of its filled states, over all its element's atoms, and its marks are the means around their 10% and 90% points. Its count includes its share of the bonds, so a formally empty shell has one too.", "Energies are from the Fermi level, and states are counted down to −12 eV, or −17 for Lu 5d, Ge 4s and Ge 4p. A shell may have gaps between its marks, so its centre is a mean and needn't be a level. Weight in a distant band can pull a mark far out, and the centre too.", "Densities of states are of both spins, and are converged to about 5%, except beside narrow peaks and in dips. Those at the Fermi level are averaged over about 0.1 eV, so beside a steep edge they take in its tail.", "The rest of the states lies in shells that aren't named, such as most elements' outer s, or in no orbital, as between the atoms. Most metals' empty p shells aren't projected on, so their neighbours' counts and shares take in part of that weight.", "The d shell of Lu is wide enough to take in part of the neighbours' states, so its weight in the filled states and at the Fermi level can be too high.", "r²SCAN puts Lu's filled 4f levels too high, so their centre is too shallow.", "These states are calculated without spin–orbit coupling, which would split Lu 4f."], "caution": "The crystal's structure or ground state is in some doubt; see the notes after the results.", "values": {"filled_shells": {"Lu 5d": {"electrons_per_atom": 2.3, "centre_eV": -3.0, "lower_mark_eV": -8.3, "upper_mark_eV": -0.5}, "Lu 4f": {"electrons_per_atom": 14.0, "centre_eV": -4.7, "lower_mark_eV": -4.8, "upper_mark_eV": -4.6}, "Ni 3d": {"electrons_per_atom": 8.8, "centre_eV": -1.97, "lower_mark_eV": -3.2, "upper_mark_eV": -0.9}, "Ge 4s": {"electrons_per_atom": 1.3, "centre_eV": -9.17, "lower_mark_eV": -10.3, "upper_mark_eV": -5.6}, "Ge 4p": {"electrons_per_atom": 3.2, "centre_eV": -3.13, "lower_mark_eV": -5.2, "upper_mark_eV": -0.7}}, "states_at_the_fermi_level_per_eV_per_atom": 0.45, "mean_states_per_eV_per_atom_in_ranges_from_the_fermi_level": {"−1.5 to 0 eV": 0.79, "−0.3 to 0 eV": 0.53, "0 to 0.3 eV": 0.38, "0 to 1.5 eV": 0.43}, "shares_at_the_fermi_level_percent": {"Ni 3d": 37, "Lu 5d": 31, "Ge 4p": 25, "Ge 4s": 1, "the rest": 5}, "states_at_the_fermi_level_per_eV_per_atom_of_its_element": {"Lu 5d": 0.42, "Lu 4f": 0.004, "Ni 3d": 0.51, "Ge 4s": 0.017, "Ge 4p": 0.34}}, "structure": {"cell": {"a": 6.711, "b": 4.143, "c": 7.164}, "sites": [["Lu", "4c", 0.0065, 0.25, 0.2066], ["Ni", "4c", 0.3093, 0.25, 0.9197], ["Ge", "4c", 0.1998, 0.25, 0.5903]], "relaxed_in": "r²SCAN", "starting_structure": "a calculated one from the Materials Project"}, "ground_state": {"method": "r²SCAN", "program": "our DFT code", "energy_above_hull_meV_per_atom": 0, "magnetic_order": "none"}, "notes_on_the_results": {"notes": ["Within 1.5 eV of the Fermi level the density of states, per eV and atom and averaged over about 0.1 eV, is highest (1.37) at the lower end of that range. Within 1.5 eV of the Fermi level it is lowest (0.28) at +0.50 eV.", "The remaining notes are on the crystal's structure and ground state.", "Learned potentials relaxed some other structures of this formula and put them higher, and DFT didn't calculate them, so one may still be lower."]}, "run_times": {"this_property": ["Our DFT code, r²SCAN single point with density of states (12 atoms, 270 k-points, 1,440-point k-mesh for the density of states): 47 s on 16 vCPUs (AMD EPYC)."]}}